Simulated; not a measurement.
{"formula": "C25H20N2O8", "space_group": "P1", "property": "electric field gradients and quadrupole couplings", "method": {"name": "r²SCAN+rVV10", "program": "dft", "known_error": "In our tests on 74 crystals, 83 quadrupole couplings of various elements lay typically 10% from the measured ones, and within 25% four times in five, though small ones can be far off."}, "notes": ["The gradients are for atoms at rest. Vzz is the tensor's principal value of largest size. A coupling is the size of eQVzz/h, for the isotope's tabulated quadrupole moment Q (Stone, IAEA, INDC(NDS)-0833, 2021). A site's number counts its element's sites in the structure's order.", "Our tests had no ²H, and no ¹⁴N in a molecule. Where water or a CH₃, NH₃ or NH₄ group turns, a measured coupling is an average, and can be far smaller."], "caution": "Some of these results are doubtful; see the notes after them.", "values": {"sites": {"C1": {"Vzz_1e21_V_per_m2": -3.25, "asymmetry": 0.54}, "C2": {"Vzz_1e21_V_per_m2": 2.86, "asymmetry": 0.08}, "C3": {"Vzz_1e21_V_per_m2": 3.1, "asymmetry": 0.02}, "C4": {"Vzz_1e21_V_per_m2": 3.31, "asymmetry": 0.27}, "C5": {"Vzz_1e21_V_per_m2": 2.74, "asymmetry": 0.16}, "C6": {"Vzz_1e21_V_per_m2": 5.3, "asymmetry": 0.2}, "C7": {"Vzz_1e21_V_per_m2": 3.28, "asymmetry": 0.98}, "C8": {"Vzz_1e21_V_per_m2": 2.63, "asymmetry": 0.58}, "C9": {"Vzz_1e21_V_per_m2": 3.29, "asymmetry": 0.1}, "C10": {"Vzz_1e21_V_per_m2": 3.52, "asymmetry": 0.3}, "C11": {"Vzz_1e21_V_per_m2": 3.39, "asymmetry": 0.18}, "C12": {"Vzz_1e21_V_per_m2": -3.2, "asymmetry": 0.55}, "C13": {"Vzz_1e21_V_per_m2": 3.09, "asymmetry": 0.26}, "C14": {"Vzz_1e21_V_per_m2": 0.91, "asymmetry": 0.72}, "C15": {"Vzz_1e21_V_per_m2": 0.54, "asymmetry": 0.94}, "C16": {"Vzz_1e21_V_per_m2": 0.94, "asymmetry": 0.21}, "C17": {"Vzz_1e21_V_per_m2": 4.72, "asymmetry": 0.19}, "C18": {"Vzz_1e21_V_per_m2": 2.82, "asymmetry": 0.43}, "C19": {"Vzz_1e21_V_per_m2": 2.35, "asymmetry": 0.65}, "C20": {"Vzz_1e21_V_per_m2": 2.79, "asymmetry": 0.09}, "C21": {"Vzz_1e21_V_per_m2": -3.3, "asymmetry": 0.95}, "C22": {"Vzz_1e21_V_per_m2": 3.31, "asymmetry": 0.11}, "C23": {"Vzz_1e21_V_per_m2": 2.63, "asymmetry": 0.55}, "C24": {"Vzz_1e21_V_per_m2": 3.37, "asymmetry": 0.32}, "C25": {"Vzz_1e21_V_per_m2": 3.5, "asymmetry": 0.15}, "H1": {"Vzz_1e21_V_per_m2": 2.84, "asymmetry": 0.04, "isotope": "2H", "quadrupole_coupling_size_MHz": 0.196, "highest_NQR_line_MHz": 0.149}, "H2": {"Vzz_1e21_V_per_m2": 2.9, "asymmetry": 0.08, "isotope": "2H", "quadrupole_coupling_size_MHz": 0.201, "highest_NQR_line_MHz": 0.154}, "H3": {"Vzz_1e21_V_per_m2": 2.84, "asymmetry": 0.06, "isotope": "2H", "quadrupole_coupling_size_MHz": 0.196, "highest_NQR_line_MHz": 0.15}, "H4": {"Vzz_1e21_V_per_m2": 2.89, "asymmetry": 0.07, "isotope": "2H", "quadrupole_coupling_size_MHz": 0.2, "highest_NQR_line_MHz": 0.153}, "H5": {"Vzz_1e21_V_per_m2": 2.67, "asymmetry": 0.08, "isotope": "2H", "quadrupole_coupling_size_MHz": 0.185, "highest_NQR_line_MHz": 0.142}, "H6": {"Vzz_1e21_V_per_m2": 2.64, "asymmetry": 0.08, "isotope": "2H", "quadrupole_coupling_size_MHz": 0.182, "highest_NQR_line_MHz": 0.14}, "H7": {"Vzz_1e21_V_per_m2": 2.9, "asymmetry": 0.04, "isotope": "2H", "quadrupole_coupling_size_MHz": 0.201, "highest_NQR_line_MHz": 0.153}, "H8": {"Vzz_1e21_V_per_m2": 2.67, "asymmetry": 0.02, "isotope": "2H", "quadrupole_coupling_size_MHz": 0.184, "highest_NQR_line_MHz": 0.139}, "H9": {"Vzz_1e21_V_per_m2": 2.83, "asymmetry": 0.04, "isotope": "2H", "quadrupole_coupling_size_MHz": 0.196, "highest_NQR_line_MHz": 0.148}, "H10": {"Vzz_1e21_V_per_m2": 2.84, "asymmetry": 0.04, "isotope": "2H", "quadrupole_coupling_size_MHz": 0.197, "highest_NQR_line_MHz": 0.15}, "H11": {"Vzz_1e21_V_per_m2": 2.87, "asymmetry": 0.03, "isotope": "2H", "quadrupole_coupling_size_MHz": 0.199, "highest_NQR_line_MHz": 0.151}, "H12": {"Vzz_1e21_V_per_m2": 2.76, "asymmetry": 0.03, "isotope": "2H", "quadrupole_coupling_size_MHz": 0.191, "highest_NQR_line_MHz": 0.144}, "H13": {"Vzz_1e21_V_per_m2": 2.6, "asymmetry": 0.09, "isotope": "2H", "quadrupole_coupling_size_MHz": 0.18, "highest_NQR_line_MHz": 0.139}, "H14": {"Vzz_1e21_V_per_m2": 2.77, "asymmetry": 0.03, "isotope": "2H", "quadrupole_coupling_size_MHz": 0.191, "highest_NQR_line_MHz": 0.145}, "H15": {"Vzz_1e21_V_per_m2": 2.84, "asymmetry": 0.02, "isotope": "2H", "quadrupole_coupling_size_MHz": 0.197, "highest_NQR_line_MHz": 0.149}, "H16": {"Vzz_1e21_V_per_m2": 2.85, "asymmetry": 0.06, "isotope": "2H", "quadrupole_coupling_size_MHz": 0.197, "highest_NQR_line_MHz": 0.151}, "H17": {"Vzz_1e21_V_per_m2": 2.8, "asymmetry": 0.03, "isotope": "2H", "quadrupole_coupling_size_MHz": 0.193, "highest_NQR_line_MHz": 0.147}, "H18": {"Vzz_1e21_V_per_m2": 2.85, "asymmetry": 0.04, "isotope": "2H", "quadrupole_coupling_size_MHz": 0.197, "highest_NQR_line_MHz": 0.15}, "H19": {"Vzz_1e21_V_per_m2": 2.81, "asymmetry": 0.03, "isotope": "2H", "quadrupole_coupling_size_MHz": 0.194, "highest_NQR_line_MHz": 0.147}, "H20": {"Vzz_1e21_V_per_m2": 2.85, "asymmetry": 0.04, "isotope": "2H", "quadrupole_coupling_size_MHz": 0.197, "highest_NQR_line_MHz": 0.15}, "O1": {"Vzz_1e21_V_per_m2": -22.2, "asymmetry": 0.68, "isotope": "17O", "quadrupole_coupling_size_MHz": 13.7, "highest_NQR_line_MHz": 3.83}, "O2": {"Vzz_1e21_V_per_m2": -22.8, "asymmetry": 0.58, "isotope": "17O", "quadrupole_coupling_size_MHz": 14.1, "highest_NQR_line_MHz": 3.99}, "O3": {"Vzz_1e21_V_per_m2": -14.8, "asymmetry": 0.04, "isotope": "17O", "quadrupole_coupling_size_MHz": 9.15, "highest_NQR_line_MHz": 2.74}, "O4": {"Vzz_1e21_V_per_m2": 15.4, "asymmetry": 0.27, "isotope": "17O", "quadrupole_coupling_size_MHz": 9.52, "highest_NQR_line_MHz": 2.82}, "O5": {"Vzz_1e21_V_per_m2": -22.2, "asymmetry": 0.66, "isotope": "17O", "quadrupole_coupling_size_MHz": 13.8, "highest_NQR_line_MHz": 3.85}, "O6": {"Vzz_1e21_V_per_m2": -22.5, "asymmetry": 0.62, "isotope": "17O", "quadrupole_coupling_size_MHz": 13.9, "highest_NQR_line_MHz": 3.92}, "O7": {"Vzz_1e21_V_per_m2": 15.4, "asymmetry": 0.38, "isotope": "17O", "quadrupole_coupling_size_MHz": 9.54, "highest_NQR_line_MHz": 2.79}, "O8": {"Vzz_1e21_V_per_m2": -14.9, "asymmetry": 0.01, "isotope": "17O", "quadrupole_coupling_size_MHz": 9.2, "highest_NQR_line_MHz": 2.76}, "N1": {"Vzz_1e21_V_per_m2": -2.5, "asymmetry": 0.01, "Vzz_axis": "at 61° to its shortest bond (to O)", "isotope": "14N", "quadrupole_coupling_size_MHz": 1.24, "highest_NQR_line_MHz": 0.931}, "N2": {"Vzz_1e21_V_per_m2": -2.41, "asymmetry": 0.02, "Vzz_axis": "at 61° to its shortest bond (to O)", "isotope": "14N", "quadrupole_coupling_size_MHz": 1.19, "highest_NQR_line_MHz": 0.9}}}, "structure": {"cell": {"a": 6.321, "b": 7.002, "c": 12.116, "alpha": 98.79, "beta": 99.58, "gamma": 91.02}, "sites": [["C", "1a", 0, 0, 0], ["C", "1a", 0.0231, 0.4841, 0.5055], ["C", "1a", 0.0288, 0.5337, 0.3128], ["C", "1a", 0.0189, 0.2007, 0.0202], ["C", "1a", 0.1221, 0.5618, 0.4269], ["C", "1a", 0.3518, 0.0601, 0.4687], ["C", "1a", 0.3751, 0.0717, 0.6685], ["C", "1a", 0.411, 0.958, 0.7638], ["C", "1a", 0.4122, 0.7565, 0.7464], ["C", "1a", 0.4396, 0.6575, 0.8381], ["C", "1a", 0.4451, 0.0614, 0.8738], ["C", "1a", 0.4704, 0.7637, 0.9464], ["C", "1a", 0.477, 0.9649, 0.9661], ["C", "1a", 0.5425, 0.2105, 0.3333], ["C", "1a", 0.5698, 0.1125, 0.4414], ["C", "1a", 0.7021, 0.9328, 0.4238], ["C", "1a", 0.6956, 0.2738, 0.5312], ["C", "1a", 0.742, 0.3404, 0.3521], ["C", "1a", 0.8345, 0.3728, 0.4665], ["C", "1a", 0.8369, 0.4241, 0.2747], ["C", "1a", 0.8614, 0.3059, 0.7241], ["C", "1a", 0.9173, 0.9924, 0.8005], ["C", "1a", 0.9255, 0.1946, 0.8185], ["C", "1a", 0.9527, 0.8935, 0.8918], ["C", "1a", 0.9792, 0.2976, 0.928], ["H", "1a", 0.0611, 0.2772, 0.1059], ["H", "1a", 0.093, 0.5057, 0.5945], ["H", "1a", 0.1051, 0.5987, 0.253], ["H", "1a", 0.2727, 0.6454, 0.4548], ["H", "1a", 0.2632, 0.9544, 0.4004], ["H", "1a", 0.2566, 0.1868, 0.4834], ["H", "1a", 0.3918, 0.6767, 0.6613], ["H", "1a", 0.3979, 0.2954, 0.3272], ["H", "1a", 0.4364, 0.5014, 0.8248], ["H", "1a", 0.446, 0.2175, 0.8866], ["H", "1a", 0.5037, 0.043, 0.0518], ["H", "1a", 0.5253, 0.103, 0.2566], ["H", "1a", 0.5854, 0.3751, 0.5669], ["H", "1a", 0.6155, 0.8267, 0.3549], ["H", "1a", 0.7352, 0.8652, 0.4998], ["H", "1a", 0.763, 0.405, 0.186], ["H", "1a", 0.8554, 0.9696, 0.4002], ["H", "1a", 0.878, 0.912, 0.7155], ["H", "1a", 0.9408, 0.7374, 0.8782], ["H", "1a", 0.9863, 0.4539, 0.9407], ["O", "1a", 0.0022, 0.7184, 0.0771], ["O", "1a", 0.0832, 0.9884, 0.192], ["O", "1a", 0.3493, 0.2449, 0.6828], ["O", "1a", 0.3757, 0.9634, 0.5682], ["O", "1a", 0.4889, 0.4832, 0.0262], ["O", "1a", 0.5131, 0.7572, 0.1388], ["O", "1a", 0.8096, 0.1894, 0.6244], ["O", "1a", 0.8481, 0.4803, 0.7368], ["N", "1a", 0.0313, 0.8955, 0.097], ["N", "1a", 0.4933, 0.6606, 0.0442]], "relaxed_in": "r²SCAN+rVV10", "starting_structure": "a measured one from the Crystallography Open Database"}, "ground_state": {"method": "r²SCAN+rVV10", "program": "dft", "energy_above_hull_meV_per_atom": 331, "magnetic_order": "none"}, "notes_on_the_results": {"notes": ["By Löwdin's projections, N1's p orbital along the axis of Vzz holds 1.13 electrons, and the two across it 1.06 each on average; N2's p orbital along the axis of Vzz holds 1.13 electrons, and the two across it 1.06 each on average. These counts move charge from anions to cations, so they compare only between sites with like neighbours, and to about 0.03 electron. In our tests an imbalance of under 0.2 electron followed the gradient poorly.", "Where the asymmetry is near 1, Vzz's sign and axis say little.", "The remaining notes are on the crystal's structure and ground state.", "Its volume ends 8% smaller than in the measured structure from which it began. The calculation leaves out thermal and zero-point expansion.", "In our tests on crystals of molecules, so narrow a gap in r²SCAN+rVV10 was typically 25 to 40% narrower than HSE06's, which may itself be too narrow."]}, "run_times": {"this_property": ["r²SCAN+rVV10 single point with electric field gradients (55 atoms, 90 k-points): 42 s on 16 vCPUs (AMD EPYC).", "r²SCAN+rVV10 single point (55 atoms, 90 k-points): 59 s on 16 vCPUs (AMD EPYC).", "Together these used 27 vCPU-minutes."]}}